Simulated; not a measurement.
{"formula": "LiGe", "space_group": "I4_1/amd", "property": "surface energy and work function", "of": {"face": "(1 0 1)", "termination": "Li, with Li at 0.35 Å and Ge at 0.65 Å beneath it as cut"}, "method": {"name": "r²SCAN on a slab", "program": "dft"}, "notes": ["The slab is bare and stoichiometric. A learned potential (PET-OMat) chose its cut and starting positions, from which r²SCAN relaxed it.", "The remaining notes are on the crystal's structure and ground state.", "A real form can lie above another if it is made at high pressure or temperature. DFT can also misrank two forms, as r²SCAN puts rutile above anatase, and hcp Co above bcc."], "caution": "Some of these results are doubtful; see the notes after them.", "structure": {"origin_choice": 2, "cell": {"a": 4.029, "c": 23.198}, "sites": [["Li", "4a", 0, 0.75, 0.125], ["Li", "8e", 0, 0.25, 0.0373], ["Ge", "4b", 0, 0.25, 0.375], ["Ge", "8e", 0, 0.25, 0.2009]], "relaxed_in": "r²SCAN", "starting_structure": "a calculated one from the Materials Project", "slab": {"atoms": 36, "thickness_A": 11.9, "surface_cell": {"a": 4.03, "b": 11.94, "gamma": 99.7}}}, "values": {"surface_energy_J_per_m2": null, "work_function_eV": null}, "ground_state": {"method": "r²SCAN", "program": "dft", "energy_above_hull_meV_per_atom": 34, "magnetic_order": "none"}, "notes_on_the_results": {"notes": ["More than 3.5 Å below the face, neighbouring atoms move 1.4 Å against each other as the slab relaxes, so it may no longer be a piece of this crystal. So its figures are unreliable, and none is given as a value.", "The cut breaks 37.9 Li–Ge (2.68 to 2.86 Å), 10.5 Li–Li (2.66 to 2.86 Å) and 6.3 Ge–Ge (2.68 to 3.04 Å) bonds per nm², for the two new faces together.", "The remaining notes are on the crystal's structure and ground state.", "The crystal lies 34 meV per atom above another structure of this formula, a measured one (COD 4030886) in space group I4_1/a."], "on_the_method": {"known_error": "None applies, since it gives no value."}}, "run_times": {"this_property": ["The learned potential PET-OMat, first guess at the structure, which DFT may not use (12 atoms): 8 s on 4 vCPUs (AMD EPYC).", "The learned potential PET-OMat, screening and relaxations of candidate slabs, 3 runs (at most 112 atoms): from 54 s (1 face) to 6.3 min (14 faces) on 16 vCPUs, summing to 8.2 min.", "r²SCAN relaxation in a fixed cell, 4 runs (cell with vacuum): from 5 s (12 atoms, 81 k-points, 4 steps) to 55 s (36 atoms, 36 k-points, 12 steps) on 16 vCPUs (AMD EPYC), summing to 2.2 min.", "r²SCAN single point (12 atoms, 196 k-points, cell with vacuum): 28 s on 4 vCPUs (Intel Xeon).", "r²SCAN single point, 6 runs: from 17 s (12 atoms, 1,330 k-points) to 88 s (36 atoms, 70 k-points, cell with vacuum) on 16 vCPUs, summing to 4.8 min.", "Together these used 4.1 vCPU-hours.", "These runs were for 4 cuts of its faces together."]}}